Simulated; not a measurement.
{"formula": "Mg2VN3", "space_group": "C2/c", "property": "elastic stiffness", "method": {"name": "r²SCAN, from the stresses under small strains with the atoms relaxed, at 0 K", "program": "dft", "known_error": "In our tests of r²SCAN on semiconductors and insulators without moments, the bulk modulus was typically 6% from the measured one (167 crystals), and the shear modulus 4%, mostly too high (57)."}, "caution": "Some of these results are doubtful; see the notes after them.", "structure": {"cell": {"a": 9.304, "b": 5.967, "c": 5.461, "beta": 118.22}, "sites": [["Mg", "8f", 0.1669, 0.0834, 0.0819], ["V", "4e", 0, 0.4157, 0.25], ["N", "4e", 0, 0.117, 0.25], ["N", "8f", 0.1505, 0.4347, 0.0602]], "relaxed_in": "r²SCAN", "starting_structure": "a guess, made by putting other elements into another crystal's structure, and relaxing or resizing it with learned potentials"}, "values": {"bulk_modulus_GPa": null, "shear_modulus_GPa": null, "young_modulus_GPa": null, "poisson_ratio": null, "elastically_stable": null, "elastic_constants_GPa": null, "density_g_per_cm3": 3.52}, "ground_state": {"method": "r²SCAN", "program": "dft", "energy_above_hull_meV_per_atom": 21, "magnetic_order": "none"}, "notes_on_the_results": {"notes": ["Two cells with opposite strains lie on average 0.83 meV per atom lower than they would if their stress were linear in the strain, so the stresses give no reliable elastic constants. That happens where the structure is a shallow saddle at 0 K, so that a small strain of either sign tips its atoms off their places.", "A linear fit to the stresses all the same gives, in GPa, C₁₁ = 292, C₁₂ = 89.4, C₁₃ = 73.6, C₂₂ = 236, C₂₃ = 141, C₃₃ = 285, C₄₄ = −25.3, C₅₅ = 93.0, C₆₆ = 75.4, C₁₅ = 23.5, C₂₅ = 34.0, C₃₅ = −16.4, C₄₆ = −84.3 (atoms relaxed under strains of about 1%, x along a and y in the plane of a and b). By those the crystal would be mechanically unstable, but such a fit can't show that it is. These numbers may be far off, and don't count as results.", "The remaining notes are on the crystal's structure and ground state.", "The crystal lies 21 meV per atom above another structure of this formula, one from the Materials Project in space group Cmc2_1.", "At its size, the gap in r²SCAN is typically 20 to 40% too narrow, by our tests, and can be under half the real one."]}, "run_times": {"this_property": ["r²SCAN relaxation in a fixed cell for the elastic constants, 9 runs (12 atoms, 392 k-points): from 10 s (2 steps) to 42 s (8 steps) on 16 vCPUs (AMD EPYC), summing to 3.9 min.", "r²SCAN single point for the elastic constants (12 atoms, 392 k-points): 8 s on 16 vCPUs (AMD EPYC).", "Together these used 64 vCPU-minutes."]}}